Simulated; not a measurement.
{"formula": "MgPdPt2O6", "space_group": "Cmmm", "property": "dielectric response", "method": {"name": "r²SCAN perturbation theory, at 0 K", "program": "dft", "known_error": "In our tests against measurements, in r²SCAN, electronic permittivities over 5, in transition metals' compounds, were typically 16% too high (12 crystals), and static ones under 20 in those compounds were 13% off (10, mostly measured at room temperature)."}, "notes": ["In our tests on crystals that have gaps under 1.5 eV and no Pb or Bi, the electronic permittivity was up to 40% off.", "The indices and the reflectance, at normal incidence, hold well below the gap and above the vibrations, and the polarisability is by Clausius and Mossotti's relation. A single permittivity is a mean over directions, and the single index and the reflectance follow from the mean electronic permittivity. The principal indices are listed lowest first, and the birefringence is their spread.", "Tensors have x along a and y in the plane of a and b, and a Born tensor is that of the atom at its site's listed position, with a row for each direction of the field. An element's sites are numbered in the structure's order.", "The listed frequencies are harmonic, at Γ and transverse, with each degenerate set given once. Stability away from Γ wasn't calculated.", "The values leave out spin–orbit coupling."], "caution": "Some of these results are doubtful; see the notes after them.", "values": {"static_permittivity": 12.4, "electronic_permittivity": 8.58, "ionic_permittivity": 3.84, "refractive_index": 2.93, "principal_refractive_indices": [2.808, 2.882, 3.088], "birefringence": 0.28, "reflectance_below_the_gap": 0.241, "electronic_polarisability_Å3_per_formula_unit": 19.0, "static_permittivity_tensor": [[12.2, 0, 0], [0, 11.5, 0], [0, 0, 13.6]], "electronic_permittivity_tensor": [[8.3, 0, 0], [0, 7.88, 0], [0, 0, 9.54]], "born_charges_e": [{"site": "Mg", "mean": 2.21, "tensor": [[1.89, 0, 0], [0, 2.87, 0], [0, 0, 1.89]]}, {"site": "Pd", "mean": 1.09, "tensor": [[2.15, 0, 0], [0, 1.89, 0], [0, 0, -0.76]]}, {"site": "Pt", "mean": 2.8, "tensor": [[2.04, 1.51, 0], [1.07, 1.39, 0], [0, 0, 4.98]]}, {"site": "O1", "mean": -1.6, "tensor": [[-2.82, 0, 0], [0, -1.22, 0], [0, 0, -0.77]]}, {"site": "O2", "mean": -1.43, "tensor": [[-0.62, 0.59, 0], [0.52, -1.28, 0], [0, 0, -2.39]]}], "infrared_active_frequencies_cm-1": [145, 155, 162, 180, 228, 238, 262, 287, 413, 438, 525, 544, 614, 622, 699, 730], "permittivity_that_each_adds": [0.65, 0.44, 0.46, 0.14, 0.08, 0.0, 0.11, 0.37, 0.18, 0.02, 0.08, 0.11, 0.62, 0.39, 0.15, 0.03], "other_optical_frequencies_cm-1": [128, 303, 320, 379, 504, 556, 569, 602, 629, 690, 724], "highest_polar_longitudinal_frequency_cm-1": 737}, "structure": {"cell": {"a": 7.079, "b": 9.92, "c": 3.17}, "sites": [["Mg", "2a", 0, 0, 0], ["Pd", "2b", 0.5, 0, 0], ["Pt", "4f", 0.25, 0.25, 0.5], ["O", "4j", 0, 0.1482, 0.5], ["O", "8p", 0.2125, 0.3723, 0]], "relaxed_in": "r²SCAN", "starting_structure": "a calculated one from the Open Quantum Materials Database"}, "ground_state": {"method": "r²SCAN", "program": "dft", "energy_above_hull_meV_per_atom": 0, "magnetic_order": "none"}, "notes_on_the_results": {"notes": ["The k-mesh may be coarse for the vibrations. It wasn't refined further, since a small error in their forces would change the static permittivity by under 4%.", "The least direct gap is only 1.00 eV in r²SCAN, whose gaps are usually too narrow, so the electronic permittivity and the figures that grow with it may be too large. In our tests r²SCAN's ε∞ was 7% above measurement in GaAs, but 29% in Cu₂O, whose band edge has d states.", "Of the 3.84 that the ions add to the mean permittivity, 0.65 comes from the vibration at 145 cm⁻¹ (kinetic energy 55% Pt and 40% Mg), 0.62 from that at 614 cm⁻¹ (90% O) and 0.46 from that at 162 cm⁻¹ (81% Pd and 16% Pt). The polar vibrations' mean frequency, weighted by what each adds and taken over inverse squares, is 215 cm⁻¹.", "The lowest optical vibration's kinetic energy is 91% Pt, and the highest one's 90% O.", "The structure's symmetry forbids piezoelectricity.", "The remaining notes are on the crystal's structure and ground state.", "In our tests on compounds of Rh, Ir, Pd, Pt or Au with oxygen or a halogen, so narrow a gap in r²SCAN was typically 45 to 65% narrower than HSE06's, which may itself be too wide."]}, "run_times": {"this_property": ["r²SCAN DFPT Γ-point phonons, permittivity and Born charges with their ground state (10 atoms, 240 k-points, further k-points of its own for the field's response): 43 s on 16 vCPUs (AMD EPYC)."]}}